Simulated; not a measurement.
{"property": "XPS core-level shifts at a defect", "host": "silicon", "formula": "Si", "space_group": "Fd-3m", "defect": "Te on a site of Si next to an interstitial N", "symbol": "Te_Si–N_i(+1)", "charge": 1, "series": ["Core-level shifts of N in silicon", "Core-level shifts of Te in silicon", "Core-level shifts of the host's atoms around a guest on a site of Si next to an interstitial N in silicon"], "method": "Every value is calculated by DFT, and not measured, in the plane-wave PAW program VASP 6.6.1. The cell has 216 sites, on a lattice from r²SCAN in our DFT code, with one mean-value k-point, a cutoff of 410 eV and the PAW files N, Si_GW and Te_GW. The start is the lowest state of this charge in an earlier search of many sites, shapes and spins, in r²SCAN and HSE06. Its relaxation is in the meta-GGA r²SCAN, as a closed shell. That state's bonds, charges and core levels are used to choose at most three atoms, within 5.5 Å of the defect. On that structure, r²SCAN, the screened hybrid HSE06 and the GGA PBEsol give each one's binding energy as the difference of two total energies (ΔSCF), without and with a whole core hole. Its electron leaves the cell, the valence electrons relax, and the atoms and the other core electrons are held. The hole has no spin, and there is no spin–orbit coupling. Such an energy holds a constant of the PAW file, so only its shift is given, from a reference in the same supercell. Our own code aligns each cell with the perfect one by its far atoms' core levels, and takes out the potential of a charged defect's images, as Kumagai and Oba's point charges (Phys. Rev. B 89, 195205) in the crystal's calculated static permittivity. The warm-ups start from neutral atoms' density, which in a charged cell draws a harmless warning from VASP's mixer (BRMIX).", "definitions": "A positive shift is to a higher binding energy. It's that between two peaks of one sample, with one Fermi level, in the limit of few defects. A defect that moves the Fermi level also moves all the peaks together, which isn't counted. A charged defect's own potential is counted, with no screening by free carriers or by a nearby defect of the other sign. The initial-state part is from the Kohn–Sham core level in the ground state, and the screening part is the rest, which is negative where the electrons screen the hole better than at the reference. The final state is the one that an SCF with a closed shell reached, and there are no satellites, widths or intensities. Few atoms lie beside a dilute defect, so a shift doesn't show that its peak could be seen. A small v is a vacancy.", "lab_check": "This method missed its lab check, whose mark was a mean miss of 25%. On 36 shifts of a host's atom with one or two known bonds changed, r²SCAN's mean miss was 0.63 eV, or 56% of the measured shifts' mean size (59% in HSE06 and 52% in PBEsol). Of the 34 that were measured at 0.3 eV or more, it gave 33 the right sign and 1 almost no shift, but it gave the smaller shift of Si–H in silicon the wrong sign. All are lines of O, C, Si, Ge or As, so no metal's line was checked, and none was measured at a lone defect in a bulk crystal. They are of the same bond at a surface, at an interface or in a film, where its strain, screening and charge differ. Our shift was too large in 13 of the 14 where our defect was charged (mostly O–H), and too small in 15 of the 22 where it was neutral. On 6 shifts between two forms of a guest, mostly in heavily doped or implanted samples, r²SCAN's mean miss was 2.55 eV (89%), with every sign right. Most of that miss is from two shifts in SiO₂ between forms of opposite charge, which it made about 2.5 times too large.", "known_error": "In our tests in r²SCAN, a cell about twice as large moved 35 shifts at 16 charged defects by a mean 0.02 eV (1.5% of their mean size) and at most 0.08, and 12 shifts at 6 neutral ones by a mean 0.04 eV (6%) and at most 0.15, at a deep defect in silicon. A cutoff of 600 eV with harder PAW files for the light elements moved 20 shifts by a mean 0.01 eV (0.7%). Like atoms' core levels in the perfect cells differ by up to 0.04 eV, and mostly by under 0.01, so a shift of under 0.1 eV means little. Searching 61 defects again, with three times the random moves, found a lower state at 7 of their 183 stable charges (4%).", "notes": ["With one k-point, atoms that should be alike beside a deep defect in silicon can differ in their places and shifts, and the most shifted of them is the one given. ", "In our tests on a few gas molecules, the frozen core of this PAW file for Si made Si 2p shifts about 10% larger than all-electron ΔSCF's in PySCF with bonds to F or Cl, and about 20% with bonds to O."], "lines": [{"line": "N 1s", "atom": "N1", "which": "the defect's own N", "neighbours_in_r²SCAN": "3 Si at 1.71 to 1.76 Å", "against": "the line of N_Si(-1) in the same crystal", "shift_eV": {"r²SCAN": -0.18, "HSE06": -0.23, "PBEsol": -0.13}, "agreement_between_methods": "The three methods agree on the sign. They span 0.10 eV, or 56% of their mean size.", "parts_in_r²SCAN_eV": {"initial_state": -0.46, "screening": 0.28}, "alignment_and_images_included_in_r²SCAN_eV": 0.5, "reference_sites_in_r²SCAN": [{"neighbours": "3 Si at 1.83 Å"}]}, {"line": "Te 3d", "atom": "Te2", "which": "the defect's own Te", "neighbours_in_r²SCAN": "4 Si at 2.56 to 2.99 Å", "against": "the line of Te_Si(+2) in the same crystal", "shift_eV": {"r²SCAN": -0.93, "HSE06": -0.95, "PBEsol": -0.84}, "agreement_between_methods": "The three methods agree on the sign. They span 0.11 eV, or 12% of their mean size.", "parts_in_r²SCAN_eV": {"initial_state": -1.0, "screening": 0.07}, "alignment_and_images_included_in_r²SCAN_eV": -0.21, "reference_sites_in_r²SCAN": [{"neighbours": "4 Si at 2.62 Å"}]}, {"line": "Si 2p", "atom": "Si7", "which": "the Si whose bonds the defect changes most, or one of several such, which is on or near a site of its own, 2.6 Å from the nearest part of the defect", "neighbours_in_r²SCAN": "3 Si at 2.34 to 2.36 Å and 1 Te at 2.60 Å", "against": "the line of Si in the perfect crystal", "shift_eV": {"r²SCAN": 0.88, "HSE06": 0.93, "PBEsol": 0.8}, "agreement_between_methods": "The three methods agree on the sign. They span 0.13 eV, or 15% of their mean size.", "parts_in_r²SCAN_eV": {"initial_state": 0.93, "screening": -0.05}, "alignment_and_images_included_in_r²SCAN_eV": 0.25, "reference_sites_in_r²SCAN": [{"neighbours": "4 Si at 2.36 Å"}]}], "structure_in_r²SCAN": {"shape": "One N lies between the sites, with 3 Si at 1.71 to 1.76 Å. One Te lies on a 4-fold site of Si, with 4 Si at 2.56 to 2.99 Å. Those two atoms are 4.43 Å apart. Of the host's other atoms, these have drawn apart: Si–Si from 2.36 to 3.16 Å.", "largest_force_eV_per_Å": 0.02, "triplet_above_the_closed_shell_at_this_structure_and_k_point_eV": 1.07, "nearest_and_most_shifted_atoms": {"columns": "atom, x, y and z (Å from the defect's middle), and initial-state shift (eV; N 1s, Si 2p and Te 3d) from its own site in the perfect crystal, or for one of the defect's own atoms from its reference", "rows": ["N1 1.524 -1.525 -0.515 -0.46", "Te2 -1.523 1.525 0.515 -1.00", "Si3 2.676 -2.675 -1.052 +0.22", "Si4 1.021 -1.024 1.071 +0.10", "Si5 0.321 -0.318 -0.953 +0.58", "Si6 -3.060 3.062 -0.829 +0.72", "Si7 -0.055 2.983 2.095 +0.93", "Si8 -2.980 0.054 2.098 +0.92", "Si9 1.254 -4.073 -2.240 -0.06", "Si10 4.075 -1.252 -2.239 -0.06", "Si11 2.645 0.208 2.134 +0.08", "Si12 -0.210 -2.645 2.136 +0.07", "Si13 -1.461 -1.295 -2.124 +0.21", "Si14 1.293 1.468 -2.123 +0.21", "Si15 3.893 -3.892 0.583 +0.18", "Si16 2.646 0.124 -3.518 +0.16", "Si17 -1.488 4.243 -2.121 +0.35", "Si18 -4.243 1.492 -2.121 +0.35", "Si19 -4.238 -1.247 0.600 +0.37", "Si20 1.249 4.240 0.598 +0.37"]}, "references": {"N_Si(-1)": "One N lies 0.76 Å from a 4-fold site of Si, with 3 Si at 1.83 Å.", "Te_Si(+2)": "One Te lies on a 4-fold site of Si, with 4 Si at 2.62 Å."}, "primitive_cell_Å": ["0.0000 2.7221 -2.7221", "-2.7221 -2.7221 0.0000", "0.0000 2.7221 2.7221"], "supercell_matrix": [[-3, -6, -3], [-3, 0, 3], [-3, 0, -3]], "nearest_image_Å": 16.3}, "run_times": ["r²SCAN relaxation in VASP, with core levels and a triplet's single point, 3 runs (216 to 217 atoms): 1,312 to 1,944 s each on 16 vCPUs (AMD EPYC).", "r²SCAN relaxation of the perfect cell in VASP, with core levels and Bader charges (216 atoms): 645 s on 16 vCPUs (AMD EPYC).", "r²SCAN single point in VASP, and its Bader charges in critic2 (216 atoms): 600 s on 16 vCPUs (AMD EPYC).", "r²SCAN single points without a core hole and with each, in VASP, from a semilocal warm-up, 4 runs (216 to 217 atoms): 750 to 5,402 s each on 16 vCPUs (AMD EPYC).", "HSE06 single point without a core hole, in VASP, from a semilocal warm-up, 4 runs (216 to 217 atoms): 1,399 to 1,950 s each on 16 vCPUs (AMD EPYC).", "HSE06 single point with a core hole, in VASP, from a semilocal warm-up, 6 runs (216 to 217 atoms): 1,414 to 3,143 s each on 16 vCPUs (AMD EPYC, Intel Xeon).", "PBEsol single points without a core hole and with each, in VASP, from a semilocal warm-up, 4 runs (216 to 217 atoms): 412 to 2,006 s each on 16 vCPUs (AMD EPYC, Intel Xeon).", "PBEsol single point without a core hole, in VASP, from a semilocal warm-up (216 atoms): 205 s on 16 vCPUs (AMD EPYC)."]}